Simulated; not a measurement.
{"material": "amorphous Sn₇₅Mg₁₆Zn₉ oxide", "family": "amorphous oxide semiconductors", "design": {"base": "Sn", "second": "Zn", "second_percent": 9, "third": "Mg", "third_percent": 16, "fourth": null, "fourth_percent": 0}, "nominal_atomic_percent": {"Mg": 5.82, "O": 63.64, "Sn": 27.27, "Zn": 3.27}, "method": "One cell of this glass, which learned potentials quenched from the melt and DFT then relaxed. One cell's values scatter about the glass's. Springs kept the hot anions from pairing. So fast a quench leaves more disorder than a real glass has, and the composition may really crystallise or unmix. VASP then calculated the cells in r²SCAN+rVV10 at one k-point, without spin. A cell counts as relaxed if no force is over 0.15 eV/Å. A learned potential proposes how the ions follow a strain or a field, and directions in which it slides are pinned. That can leave one cell's modulus a fifth too high. The moduli are Voigt's averages, an upper bound. Neighbours are counted within 1.32 times the cation's usual distance to its three nearest anions, and their means are over the cations. The mean bond length averages each kind of bond's median. The formation energy is from the elements' crystals and molecules, whose runs had their own cutoff and k-meshes, with no correction. The electrons' responses are plain r²SCAN's. The spectrum is of independent electrons on a finer mesh, with the empty bands raised by HSE06's shift. Tauc's line is fitted where α is 30,000 to 200,000 per cm, and no gap is given where it ends well below the cells' lowest transitions. The index is at 633 nm, from ε∞ in a finite field, with that spectrum's dispersion.", "check_against_measurements": {"summary": "Against measurements on dense films and bulk glasses of oxides and oxynitrides, this method's mean error, and its root-mean-square error in a change, were: density 1% low and 5% (45 cases); Young's modulus 18% low and 21% (29 cases); index 1% high and 3% (34 cases); dielectric constant κ 3% low and 37% (76 cases); Tauc gap 13% low and 23% (31 cases, and 1 with no value). Over amorphous materials of all sorts, they were 1% high and 2% for 50 bond lengths, and 1% high and 13% for 53 coordination numbers. No formation energy or thermal conductivity was compared.", "properties": {"density": {"bar": "met", "least_change_taken_as_resolved": "12%"}, "Young's modulus": {"bar": "missed, with an error in a change of 21% (23% among films), against a bar of 11% and 64% for predicting no change", "least_change_taken_as_resolved": "26%"}, "refractive index": {"bar": "missed, with an error in a change of 4.1% among films, against a bar of 3.5% and 19% for predicting no change", "least_change_taken_as_resolved": "7%"}, "dielectric constant κ": {"bar": "missed, with an error in a change of 37% (45% among films), against a bar of 15% and 90% for predicting no change", "least_change_taken_as_resolved": "57%"}, "mean bond length": {"bar": "missed, with an error in a change of 2.7% among films, against a bar of 2% and 22% for predicting no change", "least_change_taken_as_resolved": "4%"}, "mean coordination number": {"bar": "missed, with an error in a change of 13% (15% among films), against a bar of 10% and 69% for predicting no change", "least_change_taken_as_resolved": "17%"}}}, "atoms_in_the_cell": {"Mg": 6, "O": 63, "Sn": 27, "Zn": 3}, "density_g_per_cm3": 6.038, "youngs_modulus_gpa": 110.693, "mean_coordination": 5.583, "mean_bond_length_angstrom": 2.062, "formation_energy_ev_per_atom": -1.874, "bulk_modulus_gpa": 94.794, "shear_modulus_gpa": 42.399, "failures": [], "structure_from_the_learned_potential": {"cubic_cell_side_angstrom": 10.806, "positions_angstrom": {"Mg": [[9.717, 0.697, 1.402], [8.715, 3.875, 6.734], [3.895, 2.938, 2.853], [10.554, 8.219, 0.818], [3.296, 0.841, 5.026], [8.392, 9.626, 5.944]], "O": [[10.758, 8.062, 7.46], [6.869, 8.562, 5.331], [6.183, 6.37, 2.946], [7.854, 7.921, 8.061], [9.106, 9.664, 0.775], [6.494, 3.189, 9.735], [1.291, 8.269, 10.374], [8.982, 2.447, 8.366], [10.522, 3.563, 1.124], [1.152, 6.037, 1.162], [0.854, 0.44, 1.113], [9.554, 7.515, 9.997], [4.073, 1.245, 10.129], [8.738, 1.808, 0.068], [2.725, 5.45, 9.853], [5.845, 3.823, 3.499], [1.255, 10.545, 4.405], [9.693, 5.602, 6.545], [5.608, 9.218, 2.249], [10.042, 10.666, 6.189], [7.008, 5.885, 5.715], [6.368, 0.614, 2.864], [9.817, 3.098, 5.188], [4.487, 4.439, 6.32], [0.696, 1.81, 7.011], [10.377, 1.602, 3.133], [2.001, 2.411, 4.741], [0.688, 4.988, 3.795], [2.988, 3.509, 1.054], [5.507, 6.126, 8.355], [2.975, 9.997, 9.135], [4.128, 9.825, 4.78], [8.805, 5.346, 3.277], [3.466, 4.797, 3.889], [4.076, 3.541, 8.634], [6.257, 10.525, 10.256], [9.481, 8.282, 4.888], [3.246, 10.091, 0.894], [4.634, 6.962, 5.721], [4.417, 7.705, 10.499], [4.963, 1.883, 4.95], [7.055, 3.063, 6.059], [1.91, 9.657, 6.684], [5.293, 2.294, 1.402], [1.944, 4.522, 7.092], [5.483, 5.082, 0.588], [1.44, 2.436, 9.752], [8.232, 5.018, 8.717], [0.946, 8.561, 2.403], [8.083, 2.886, 2.758], [2.794, 7.329, 7.731], [1.9, 7.568, 4.919], [3.417, 0.869, 2.89], [3.46, 7.134, 2.163], [8.487, 10.568, 8.693], [8.125, 4.923, 0.502], [5.009, 9.063, 7.387], [0.517, 10.557, 9.208], [6.978, 7.428, 0.091], [10.731, 4.825, 9.485], [7.422, 0.31, 5.101], [3.638, 1.267, 7.184], [6.162, 1.102, 7.874]], "Sn": [[1.363, 4.259, 0.127], [8.089, 8.948, 10.021], [5.211, 2.622, 6.846], [1.955, 10.281, 2.489], [3.411, 8.448, 6.058], [6.899, 2.086, 4.248], [4.968, 0.296, 1.381], [1.483, 8.806, 8.506], [5.34, 7.425, 1.436], [4.6, 3.249, 10.611], [6.036, 9.901, 4.157], [2.664, 7.088, 0.306], [7.37, 1.363, 9.472], [9.261, 3.665, 10.208], [5.293, 5.393, 4.655], [4.676, 10.717, 8.526], [9.99, 3.67, 3.178], [7.17, 4.685, 2.228], [10.153, 0.792, 8.035], [0.181, 1.435, 5.044], [6.296, 7.412, 6.902], [3.564, 5.457, 7.986], [1.985, 4.359, 5.133], [9.684, 6.49, 8.291], [6.739, 5.623, 9.899], [2.082, 0.585, 10.374], [0.433, 8.857, 5.45]], "Zn": [[8.839, 6.419, 4.932], [2.216, 2.607, 7.923], [1.673, 6.723, 3.063]]}}, "structure_relaxed_by_dft": {"cubic_cell_side_angstrom": 10.78, "positions_angstrom": {"Mg": [[9.686, 0.686, 1.413], [8.68, 3.878, 6.721], [3.893, 2.923, 2.85], [10.54, 8.172, 0.839], [3.28, 0.836, 5.019], [8.37, 9.59, 5.905]], "O": [[10.725, 8.044, 7.426], [6.85, 8.526, 5.295], [6.177, 6.352, 2.935], [7.848, 7.901, 8.037], [9.087, 9.624, 0.787], [6.469, 3.205, 9.701], [1.293, 8.275, 10.364], [8.951, 2.441, 8.349], [10.503, 3.56, 1.119], [1.149, 6.037, 1.156], [0.851, 0.437, 1.124], [9.563, 7.486, 9.968], [4.033, 1.264, 10.093], [8.72, 1.807, 0.077], [2.742, 5.435, 9.841], [5.829, 3.807, 3.495], [1.255, 10.522, 4.398], [9.686, 5.584, 6.506], [5.601, 9.19, 2.246], [10.003, 10.64, 6.171], [6.997, 5.861, 5.703], [6.375, 0.617, 2.853], [9.744, 3.069, 5.171], [4.45, 4.423, 6.28], [0.678, 1.815, 6.996], [10.361, 1.59, 3.125], [1.998, 2.414, 4.735], [0.68, 4.965, 3.787], [2.974, 3.489, 1.061], [5.498, 6.102, 8.327], [2.958, 9.975, 9.112], [4.099, 9.788, 4.757], [8.784, 5.332, 3.253], [3.453, 4.809, 3.857], [4.073, 3.537, 8.601], [6.208, 10.534, 10.274], [9.455, 8.264, 4.846], [3.246, 10.063, 0.892], [4.613, 6.937, 5.726], [4.425, 7.699, 10.458], [4.949, 1.868, 4.935], [7.025, 3.06, 6.06], [1.899, 9.642, 6.668], [5.297, 2.291, 1.386], [1.924, 4.527, 7.084], [5.463, 5.073, 0.597], [1.417, 2.438, 9.732], [8.226, 5.002, 8.677], [0.945, 8.537, 2.426], [8.067, 2.865, 2.738], [2.783, 7.321, 7.736], [1.9, 7.516, 4.932], [3.425, 0.867, 2.886], [3.467, 7.131, 2.158], [8.449, 10.54, 8.702], [8.107, 4.895, 0.489], [5.005, 9.053, 7.365], [0.495, 10.535, 9.188], [6.973, 7.395, 0.072], [10.723, 4.825, 9.448], [7.389, 0.308, 5.12], [3.618, 1.257, 7.158], [6.144, 1.11, 7.871]], "Sn": [[1.366, 4.261, 0.13], [8.095, 8.903, 9.993], [5.186, 2.615, 6.828], [1.963, 10.251, 2.487], [3.399, 8.429, 6.059], [6.894, 2.082, 4.245], [4.973, 0.292, 1.369], [1.461, 8.792, 8.485], [5.341, 7.402, 1.422], [4.573, 3.251, 10.584], [6.009, 9.887, 4.145], [2.67, 7.09, 0.301], [7.34, 1.369, 9.473], [9.26, 3.653, 10.174], [5.284, 5.388, 4.636], [4.655, 10.7, 8.507], [9.965, 3.653, 3.168], [7.15, 4.661, 2.215], [10.107, 0.787, 8.008], [0.176, 1.435, 5.037], [6.286, 7.395, 6.884], [3.554, 5.45, 7.962], [1.994, 4.365, 5.125], [9.683, 6.459, 8.26], [6.722, 5.582, 9.863], [2.063, 0.584, 10.35], [0.437, 8.829, 5.417]], "Zn": [[8.82, 6.399, 4.905], [2.199, 2.608, 7.905], [1.697, 6.687, 3.062]]}}, "run_times": ["melt and quench on the learned potential PET-MAD-S 1.6 (with VASP's single points, to correct its pressure), 6 runs (99 atoms): 2,685 to 6,058 s each on 16 vCPUs (AMD EPYC).", "r²SCAN+rVV10 relaxation in VASP, 6 runs (99 atoms): 577 to 3,827 s each on 16 vCPUs (AMD EPYC, Intel Xeon).", "r²SCAN response to a field in VASP, 4 runs (99 atoms): 1,817 to 2,762 s each on 16 vCPUs (AMD EPYC, Intel Xeon).", "r²SCAN+rVV10 force constants in VASP, 4 runs (99 atoms): 1,299 to 2,033 s each on 16 vCPUs (AMD EPYC, Intel Xeon).", "r²SCAN+rVV10 elastic constants in VASP, 6 runs (99 atoms): 2,074 to 2,770 s each on 16 vCPUs (AMD EPYC, Intel Xeon).", "HSE06 levels in VASP, 4 runs (99 atoms): 206 to 284 s each on 16 vCPUs (AMD EPYC, Intel Xeon).", "r²SCAN optical spectrum in VASP, 4 runs (99 atoms): 1,184 to 2,299 s each on 16 vCPUs (AMD EPYC, Intel Xeon)."]}